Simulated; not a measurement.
{"title": "On fluorinated β-Ga₂O₃(010), with 11.6 F per nm², one Ga atom takes 1 NH₂ in exchange for the surface's halide", "sort": "ligand exchange", "process": "A model of a step in thermal atomic layer etching. Materials and reagents are varied systematically, so this pair needn't be a known or workable etch.", "surface": "fluorinated β-Ga₂O₃(010), with 11.6 F per nm². The reacting atom is one of the top Ga atoms, chosen for its bonds to F. It starts with 3 F and 2 O as neighbours, of which no F is terminal.", "notation": "Each energy is that of its equation's right side less the left, so it's negative where energy is released. What isn't in square brackets is a gas.", "series": [{"series": "On fluorides and fluorinated surfaces, a metal atom takes 1 NH₂ in exchange for the surface's halide", "what_changes": "the surface", "here": "fluorinated β-Ga₂O₃(010), with 11.6 F per nm²"}, {"series": "On fluorinated β-Ga₂O₃(010), with 11.6 F per nm², one Ga atom takes 1 of an anionic ligand in exchange for the surface's halide", "what_changes": "the ligand", "here": "NH₂"}, {"series": "On fluorinated β-Ga₂O₃(010), with 11.6 F per nm², one Ga atom takes one NH₂ after another", "what_changes": "their number", "here": 1}], "method": {"slab": "The slab was cut from the bulk crystal, with 6 planes, of which the lowest 2 are held. Some of the top layer's O were each exchanged for two F, at places that were sought with the learned potential PET-MAD and ranked in r²SCAN+rVV10. Its back has the same ending, which is held too. For this record DFT relaxed all but the 48 held atoms of the slab's 136 (Ga₄₈O₅₆F₃₂), in a periodic cell of 11.59 by 12.21 Å at 104° (1.37 nm²) that is 30 Å high.", "dft": "Plane-wave PAW DFT in our DFT code, with a cutoff of 570 eV (around which the plane waves fade out), the Γ point alone, Gaussian smearing of 0.02 eV and a dipole correction. Each gas is one molecule in a box, at the same cutoff. Structures were converged on r²SCAN+rVV10's own forces, to 0.03 eV/Å unless a doubt says otherwise, by our optimiser, in which a learned potential only chooses the next point. Each energy is then a single point with a search for lower electronic states, magnetic ones included. The values in HSE06-D3(BJ), rev-vdW-DF2, RPBE and ωB97M-V are such single points on r²SCAN+rVV10's structures, and not those methods' own minima or saddles. RPBE has no dispersion term, so can put a state that dispersion binds, as it does a large adsorbed molecule, far too high.", "search": "Each changed surface was searched with the potential PET-MAD-S 1.6, learned from r²SCAN without spin, with D3(BJ) added, in 144 to 624 relaxations from random starts, short hot dynamics, ligands placed anew and hops of anions. Only forms in which every ligand is whole and bonded to the reacting atom, and no other metal atom has moved by over 1.6 Å, were counted. Those counts include a deeper search, from new starts and with more moves of anions, for the surface without its Ga atom and 3 F. The vacancy was also searched without the limit on moves. Molecules' shapes and spins were searched with the learned potential OrbMol-v2. DFT relaxed the lowest one or few of each, and its own lowest is given. A lower form may exist."}, "known_errors": ["This sort missed our check against the temperatures at which chlorosilanes and TiCl₄ begin to etch fluoride powders, which tests only an order. Over 17 cases, the energy of an atom's whole removal from one flat face in r²SCAN+rVV10 put 28 of 38 like pairs (74%) in the measured order, where the mark was 75% and chance gives 50%. Those cases rest on seven slabs, and no other ligand or sort of surface was tested.", "A search with twice the effort and another seed led DFT to a form of one of the changed surfaces over 0.1 eV lower in 11 of 46 repeated cases (by up to 1.33 eV). Those repeats were made without any deeper search. On halides, slabs with 1.5 to 2.1 times the atoms changed 12 cases' energies by 0.076 eV on average (2.1% of their mean size), and by at most 0.22. VASP, on the same structures and where it found the same total moments, changed 26 cases' energies by 0.035 eV on average (1.3% of their mean size), and by at most 0.18. A finer k-mesh changed 24 cases' energies by 0.007 eV on average (0.2% of their mean size), and by at most 0.08.", "With two or more ligands on the atom, one search alone can miss a far lower form. ", "Molecules and crystals passed our check of the changes between like cases, against measured or tabulated enthalpies, which include the vibrations that these energies lack. r²SCAN+rVV10's mean errors, with their shares of the enthalpies' mean size, were 0.17 eV (5%) for 19 sublimations of halides, 0.10 eV (9%) for 13 gaseous dimers and adducts, 0.31 eV (33%) for 9 gas reactions that each exchange two to four F for Cl (half of it from InF₃ alone) and 0.33 eV (35%) for 4 reactions that form gaseous acetylacetonates. In the first two groups its values mostly lie above the enthalpies. On r²SCAN+rVV10's structures the four shares were 4, 8, 50 and 52% in HSE06-D3(BJ); 11, 10, 39 and 46% in rev-vdW-DF2; 43, 42, 41 and 53% in RPBE; 4, 5, 35 and 24% in ωB97M-V.", "Energies are electronic ones, extrapolated to no smearing, with no zero-point, thermal or entropy terms and no spin–orbit coupling. They hold for this slab and coverage, and the slab's size wasn't varied for this case.", "These are differences between minima. No barrier was calculated, nor any decomposition of the ligands, and each gas is the one written molecule, though some would condense or form larger ones."], "values": [{"quantity": "energy to take up the last ligand from its acid", "definition": "[the starting surface] + NH₃ → [the surface with 1 NH₂ on its Ga atom and 1 F fewer] + HF", "eV": {"r²SCAN+rVV10": -0.44, "HSE06-D3(BJ)": -0.59, "rev-vdW-DF2": -0.53, "RPBE": -0.39, "ωB97M-V": -0.49}, "agreement": "The 4 methods with dispersion agree on the sign, and span 0.15 eV, or 34% of r²SCAN+rVV10's value. RPBE, without dispersion, has the same sign as r²SCAN+rVV10."}, {"quantity": "energy for the atom to leave with its ligands", "definition": "[the surface with 1 NH₂ on its Ga atom and 1 F fewer] → [the surface without its Ga atom and 3 F] + GaF₂(NH₂)", "eV": {"r²SCAN+rVV10": 5.67, "HSE06-D3(BJ)": 5.14, "rev-vdW-DF2": 4.73, "RPBE": 2.88, "ωB97M-V": 5.61}, "agreement": "The 4 methods with dispersion agree on the sign, and span 0.94 eV, or 17% of r²SCAN+rVV10's value. RPBE, without dispersion, has the same sign as r²SCAN+rVV10."}, {"quantity": "energy for the atom to leave as its plain halide", "definition": "[the starting surface] → [the surface without its Ga atom and 3 F] + GaF₃", "eV": {"r²SCAN+rVV10": 4.97, "HSE06-D3(BJ)": 4.35, "rev-vdW-DF2": 3.98, "RPBE": 2.21, "ωB97M-V": 4.9}, "agreement": "The 4 methods with dispersion agree on the sign, and span 0.99 eV, or 20% of r²SCAN+rVV10's value. RPBE, without dispersion, has the same sign as r²SCAN+rVV10."}, {"quantity": "energy of the whole removal from this site", "definition": "[the starting surface] + NH₃ → [the surface without its Ga atom and 3 F] + GaF₂(NH₂) + HF", "eV": {"r²SCAN+rVV10": 5.23, "HSE06-D3(BJ)": 4.55, "rev-vdW-DF2": 4.21, "RPBE": 2.49, "ωB97M-V": 5.12}, "agreement": "The 4 methods with dispersion agree on the sign, and span 1.02 eV, or 20% of r²SCAN+rVV10's value. RPBE, without dispersion, has the same sign as r²SCAN+rVV10."}, {"quantity": "energy of the vacancy's healing", "definition": "[the surface without its Ga atom and 3 F] → [the surface without its Ga atom and 3 F, with its other metal atoms free to change sites]", "eV": {"r²SCAN+rVV10": -1.22, "HSE06-D3(BJ)": -1.05, "rev-vdW-DF2": -0.94, "RPBE": -0.64, "ωB97M-V": -1.12}, "agreement": "The 4 methods with dispersion agree on the sign, and span 0.28 eV, or 23% of r²SCAN+rVV10's value. RPBE, without dispersion, has the same sign as r²SCAN+rVV10."}], "notes": ["The energies of leaving and removal are to the vacancy at the atom's own site. Adding the energy of healing gives them once its neighbours have moved."], "states": {"about": "All of these are r²SCAN+rVV10's, unless a key names another method. An atom's number is its place in the cell, and a bonded neighbour is any atom within about 1.3 times the sum of the covalent radii. A slab's gap and edges are those of the whole thin slab at its k-points, surface states and underside included, so they aren't the material's own. Where a molecule has no bound empty level, its LUMO is a state of its box. The dipole is the whole cell's, and is positive where its positive end is on top. Numbers differ from state to state. Positions are those of the reacting atom, its ligands and their bonded neighbours, or of the atoms around a vacancy, with the vacuum along +z.", "each": [{"state": "the starting surface", "formula": "Ga₄₈O₅₆F₃₂", "bonded_neighbours_Å": {"Ga125": "O102 1.85, O116 1.87, F109 1.93, F131 1.94, F129 1.98"}, "bonds_that_tie_it_to_the_surface_Å": {"Ga125": [1.85, 1.87, 1.93, 1.94, 1.98]}, "bader_charges_e": {"Ga125": 2.11}, "gap_eV": {"r²SCAN+rVV10": 3.34, "HSE06-D3(BJ)": 4.58}, "band_edges_from_the_vacuum_eV": {"r²SCAN+rVV10": {"highest_filled": -8.92, "lowest_empty": -5.59}, "HSE06-D3(BJ)": {"highest_filled": -9.83, "lowest_empty": -5.24}}, "dipole_e_Å": 0.0, "positions_Å": "O102 4.33 -0.01 13.62; F109 5.69 2.14 14.81; O116 2.88 2.11 14.84; Ga125 4.26 0.91 15.23; F129 5.79 0.00 16.08; F131 2.89 0.00 16.27"}, {"state": "the surface with 1 NH₂ on its Ga atom and 1 F fewer", "formula": "Ga₄₈NH₂O₅₆F₃₁", "other_starts_relaxed_by_dft_lie_higher_by_eV": [0.0, 0.41], "bonded_neighbours_Å": {"Ga125": "O102 1.85, O116 1.90, F109 1.92, F129 2.09, N136 1.99"}, "bonds_that_tie_it_to_the_surface_Å": {"Ga125": [1.85, 1.9, 1.92, 2.09]}, "ligands'_bonds_to_metal_atoms_Å": ["NH₂: N136–Ga125 1.99, N136–Ga127 1.99"], "rise_from_its_starting_place_Å": 0.02, "bader_charges_e": {"Ga125": 2.01, "N136": -1.26, "sum over the ligands": -0.42}, "gap_eV": {"r²SCAN+rVV10": 3.38, "HSE06-D3(BJ)": 4.63}, "band_edges_from_the_vacuum_eV": {"r²SCAN+rVV10": {"highest_filled": -8.46, "lowest_empty": -5.07}, "HSE06-D3(BJ)": {"highest_filled": -9.36, "lowest_empty": -4.73}}, "dipole_e_Å": 0.36, "positions_Å": "O102 4.33 -0.01 13.62; F109 5.65 2.09 14.85; O116 2.83 2.10 14.84; Ga125 4.22 0.88 15.25; Ga127 1.57 -0.87 15.25; F129 5.87 -0.07 16.11; N136 2.89 0.00 16.46; H137 3.29 -0.72 17.06; H138 2.49 0.73 17.05"}, {"state": "NH₃", "formula": "NH₃", "bonded_neighbours_Å": {"H1": "N2 1.01"}, "bader_charges_e": {"H1": 0.35, "N2": -1.05}}, {"state": "HF", "formula": "HF", "bonded_neighbours_Å": {"H1": "F2 0.92"}, "bader_charges_e": {"H1": 0.72, "F2": -0.72}}, {"state": "the surface without its Ga atom and 3 F", "formula": "Ga₄₇O₅₆F₂₉", "other_starts_relaxed_by_dft_lie_higher_by_eV": [0.31], "bonded_neighbours_Å": {"Ga125": "F129 1.74, O103 1.90, O102 1.94, O115 1.96, O113 2.07", "O115": "Ga117 1.78, Ga99 1.89, Ga125 1.96", "O102": "Ga81 1.84, Ga98 1.87, Ga125 1.94", "Ga117": "F131 1.72, F110 1.94, O115 1.78, O90 1.88", "F129": "Ga125 1.74", "F127": "Ga124 1.72", "Ga97": "O112 1.91, O101 1.92, O85 1.93, O105 2.07, O73 2.13, F110 1.94", "Ga124": "F127 1.72, F109 1.87, O114 1.83, O101 1.87"}, "gap_eV": {"r²SCAN+rVV10": 3.19, "HSE06-D3(BJ)": 4.46}, "dipole_e_Å": -0.48, "positions_Å": "Ga97 4.27 13.74 13.60; O102 1.35 11.76 13.66; O115 -0.17 13.72 14.86; Ga117 1.11 14.94 15.05; Ga124 4.48 10.82 15.21; Ga125 -0.06 11.77 14.98; F127 4.19 11.77 16.62; F129 -0.16 11.69 16.72"}, {"state": "GaF₂(NH₂)", "formula": "GaNH₂F₂", "bonded_neighbours_Å": {"Ga1": "F3 1.73, F2 1.73, N4 1.78"}, "bader_charges_e": {"Ga1": 1.91, "F2": -0.72, "F3": -0.72, "N4": -1.28}, "homo_lumo_gap_eV": {"r²SCAN+rVV10": 5.37, "HSE06-D3(BJ)": 6.26}, "positions_Å": "Ga1 8.09 7.71 7.66; F2 8.90 7.81 6.14; F3 6.88 6.48 7.75; N4 8.56 8.70 9.07; H5 7.92 8.79 9.84; H6 9.07 9.55 8.92"}, {"state": "GaF₃", "formula": "GaF₃", "bonded_neighbours_Å": {"Ga1": "F4 1.72, F2 1.72, F3 1.72"}, "bader_charges_e": {"Ga1": 2.07, "F4": -0.69}}, {"state": "the surface without its Ga atom and 3 F, with its other metal atoms free to change sites", "formula": "Ga₄₇O₅₆F₂₉", "other_starts_relaxed_by_dft_lie_higher_by_eV": [0.27, 0.5], "bonded_neighbours_Å": {"Ga124": "O112 1.88, O114 1.89, O102 1.91, O103 1.95, F127 1.94", "O114": "Ga116 1.81, Ga124 1.89, Ga99 1.94", "O102": "Ga81 1.82, Ga98 1.89, Ga124 1.91", "Ga116": "F130 1.72, F126 1.92, O114 1.81, O90 1.85", "F127": "Ga125 1.87, Ga124 1.94", "Ga97": "O85 1.89, O111 1.89, O101 1.93, O105 2.02, O73 2.20, F126 1.94", "Ga98": "O86 1.87, O112 1.88, O102 1.89, O107 1.96, O74 1.98", "Ga125": "F128 1.86, F127 1.87, F110 1.90, F109 1.90, O103 2.02, O104 2.03"}, "gap_eV": {"r²SCAN+rVV10": 3.37, "HSE06-D3(BJ)": 4.61}, "dipole_e_Å": -0.31}]}, "run_times": ["r²SCAN+rVV10 relaxation in our DFT code, with the learned potential PET-MAD choosing the steps, 10 runs (132 to 138 atoms): 33 to 250 s each on 16 vCPUs (AMD EPYC, Intel Xeon).", "r²SCAN+rVV10 single point in our DFT code, with a search for lower electronic states, 10 runs (132 to 138 atoms): 56 to 167 s each on 16 vCPUs (AMD EPYC, AMD EPYC 9755).", "search for low forms with the learned potential PET-MAD and D3(BJ), 3 runs (132 to 138 atoms): 2,106 to 3,575 s each on 16 vCPUs (AMD EPYC, Intel Xeon).", "search for low forms with the learned potential PET-MAD and D3(BJ), 3 runs (132 to 136 atoms): 1,759 to 1,982 s each on 32 vCPUs (AMD EPYC, Intel Xeon).", "rev-vdW-DF2 single point in our DFT code, with a search for lower electronic states, 4 runs (132 to 138 atoms): 44 to 100 s each on 16 vCPUs (AMD EPYC, Intel Xeon 6975P-C).", "RPBE single point in our DFT code, with a search for lower electronic states, 4 runs (132 to 138 atoms): 32 to 150 s each on 16 vCPUs (AMD EPYC, Intel Xeon).", "HSE06-D3(BJ) single point in our DFT code, with a search for lower electronic states, 3 runs (132 to 136 atoms): 14 to 20 s each on one H200.", "ωB97M-V single point in our DFT code, with a search for lower electronic states, 3 runs (132 to 136 atoms): 28 to 46 s each on one H200.", "HSE06-D3(BJ) single point in our DFT code, with a search for lower electronic states (138 atoms): 571 s on 16 vCPUs (AMD EPYC 9755).", "ωB97M-V single point in our DFT code, with a search for lower electronic states (138 atoms): 2,388 s on 16 vCPUs (Intel Xeon).", "search for a molecule's low forms with the learned potential OrbMol-v2, 4 runs (2 to 6 atoms): 16 to 19 s each on 8 vCPUs (AMD EPYC).", "r²SCAN+rVV10 relaxation of a molecule in our DFT code, with the learned potential OrbMol-v2 choosing the steps, 4 runs (2 to 6 atoms): 12 to 39 s each on 16 vCPUs (AMD EPYC, Intel Xeon).", "r²SCAN+rVV10 single point of a molecule in our DFT code, with a search for lower electronic states, 4 runs (2 to 6 atoms): 29 to 145 s each on 8 vCPUs (AMD EPYC, Intel Xeon).", "rev-vdW-DF2 single point of a molecule in our DFT code, with a search for lower electronic states, 4 runs (2 to 6 atoms): 18 to 101 s each on 8 vCPUs (AMD EPYC, Intel Xeon).", "RPBE single point of a molecule in our DFT code, with a search for lower electronic states, 4 runs (2 to 6 atoms): 9 to 55 s each on 8 vCPUs (AMD EPYC, Intel Xeon).", "HSE06-D3(BJ) single point of a molecule in our DFT code, with a search for lower electronic states, 4 runs (2 to 6 atoms): 19 to 96 s each on 8 vCPUs (AMD EPYC, Intel Xeon).", "ωB97M-V single point of a molecule in our DFT code, with a search for lower electronic states, 3 runs (2 to 4 atoms): 61 to 191 s each on 8 vCPUs (AMD EPYC, Intel Xeon).", "a run of our DFT code that needed more memory (6 atoms): 200 s on 8 vCPUs (Intel Xeon).", "ωB97M-V single point of a molecule in our DFT code, with a search for lower electronic states (6 atoms): 98 s on 16 vCPUs (Intel Xeon)."]}